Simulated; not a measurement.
{"reaction": "InCp → In + Cp", "what": "Loss of Cp from (cyclopentadienyl)indium as a radical, in the gas", "ligands": {"Cp": "cyclopentadienyl"}, "about": "Each species is calculated as one uncharged molecule in vacuum, in its lowest form found, whatever its form in a real solid, liquid or vapour. Molecules are chosen to fill series, and some have never been made.", "series": ["Loss of Cp from MCp as a radical, in the gas", "Loss of X from InX as a radical, in the gas"], "method": {"program": "The DFT code, in Gaussian basis sets, with all electrons and scalar relativity (X2C).", "structures": "Shapes, conformers and spins were searched with the learned potential OrbMol-v2. The lowest few of each spin were then relaxed in PBE0-D3(BJ), which also gave the harmonic vibrations. That used x2c-TZVPPall on C and H, and the energies' basis on other atoms.", "energies": "Single points on those structures, each with a search for lower electronic states, in x2c-TZVPPall (quadruple zeta from K on) with added diffuse functions, and with no counterpoise correction. Open shells are unrestricted, and so is a singlet where that lowers it. Each species has the spin that is lowest in ωB97M-V, which is the main method. ωB97M(2) is a double hybrid.", "CCSD(T)": "On restricted Hartree–Fock orbitals, in x2c-TZVPPall, plus MP2's change on going to x2c-QZVPPall with added diffuse functions. Hf to Hg instead have cc-pwCVTZ-PP and cc-pwCVQZ-PP, with core potentials. The valence is correlated, with any shells just under it, and the rest is frozen. It isn't extrapolated to a complete basis.", "thermal_terms": "An ideal gas at 1 bar, of rigid rotors with PBE0-D3(BJ)'s unscaled harmonic vibrations. The entropy of modes under about 100 cm⁻¹ is damped by Grimme's formula. Only one conformer counts, so entropies and free energies of floppy molecules are rough. All the methods share these terms, and the spin–orbit shift.", "charges_and_bond_orders": "Intrinsic charges and spin populations come from the DFT code's own form of intrinsic atomic orbitals, and bond orders are Wiberg–Mayer indices in similar orbitals.", "spin_orbit_coupling": "Only degenerate radicals' first-order lowering is counted, from their PBE0 orbitals, or for a free atom from the DFT code's built-in PBE atom."}, "check_against_measurements": "This reaction counts as unchecked, as the check had too few cases like it. On 36 measured main-group bond enthalpies (nearly all to H, halogens or alkyls, and none of them to Ga or In), ωB97M-V is off by a mean of 10 kJ/mol (3.1%), and passes the marks that were set beforehand.", "check_of_the_search": "Of 139 random reactions that were searched again, with 2.5 times the effort and other random starts, 0 of 263 species and 2 of 32 saddles came out over 4 kJ/mol lower. The largest fall in a barrier was 41 kJ/mol (13%). The reaction enthalpies moved by a mean of 0.1 kJ/mol (0.04%). That leaves out 1 whose repeat hadn't ended.", "doubts": ["In has a degenerate ground state, whose spin–orbit lowering (about 19 kJ/mol to first order) is treated only roughly, and may be missed in part or wholly. Every method shares that error."], "products_less_reactants": {"enthalpy_at_298_K_kJ_per_mol": {"ωB97M-V": 307.9, "PBE0-D3(BJ)": 304.6, "r²SCAN-D4": 303.6, "ωB97M(2)": 322.3, "CCSD(T)": 314.3}, "its_parts_kJ_per_mol": {"ωB97M-V electronic energy": 334.3, "spin–orbit shift": -18.9, "PBE0-D3(BJ) zero-point energy": -12.2, "heating to 298 K": 4.6}, "ωB97M-V_Gibbs_energy_at_1_bar_kJ_per_mol": {"298 K": 264, "500 K": 235, "700 K": 206}, "D3(BJ)_dispersion's_part_of_PBE0's_value_kJ_per_mol": 6.7}, "the_broken_bond_in_PBE0-D3(BJ)": {"ligand": "Cp", "binds": "by 5 of its 5 possible donor atoms", "distances_Å": {"In–C": [2.616, 2.616, 2.617, 2.617, 2.617]}, "sum_of_those_bonds'_orders": 1.14, "ligand's_intrinsic_charge_e": -0.36, "ligand's_Bader_charge_e": -0.53, "electronic_energy_to_part_the_unrelaxed_fragments_kJ_per_mol": 349, "their_relaxation_afterwards_kJ_per_mol": {"the rest": 0, "the ligand": -18}}, "ceilings_on_the_rate": {"method": "A rough ceiling, as no path was searched: the equilibrium constant, times the rate at which the two products would rejoin if every collision of hard spheres 5 Å across did so, and at most kT/h. A barrier to rejoining, a change of spin or the need to line up makes the real rate lower, perhaps by powers of ten. It's the forward rate alone, in the high-pressure limit, so a small molecule at a reactor's pressure can be far slower, and a surface far faster. The rates aren't checked against measurements, and an error of 10 kJ/mol changes one 8-fold at 300 °C. The methods share their entropies, whose error can be tenfold too, and isn't in the spread.", "200 °C": {"log10_of_the_rate_per_s": {"PBE0-D3(BJ)": -16.2, "r²SCAN-D4": -16.1, "ωB97M(2)": -18.2, "CCSD(T)": -17.3}, "spread_across_methods_in_powers_of_ten": 2.1, "in_ωB97M-V": {"set_by": "the products' parting", "ΔH_kJ_per_mol": 309, "log10_of_the_prefactor_of_exp(−ΔH/RT)_per_s": 17.5}}, "300 °C": {"log10_of_the_rate_per_s": {"PBE0-D3(BJ)": -10.4, "r²SCAN-D4": -10.3, "ωB97M(2)": -12.0, "CCSD(T)": -11.3}, "spread_across_methods_in_powers_of_ten": 1.7, "in_ωB97M-V": {"set_by": "the products' parting", "ΔH_kJ_per_mol": 309, "log10_of_the_prefactor_of_exp(−ΔH/RT)_per_s": 17.5}}, "400 °C": {"log10_of_the_rate_per_s": {"PBE0-D3(BJ)": -6.3, "r²SCAN-D4": -6.2, "ωB97M(2)": -7.7, "CCSD(T)": -7.1}, "spread_across_methods_in_powers_of_ten": 1.5, "in_ωB97M-V": {"set_by": "the products' parting", "ΔH_kJ_per_mol": 309, "log10_of_the_prefactor_of_exp(−ΔH/RT)_per_s": 17.5}}}, "species": [{"species": "InCp", "name": "(cyclopentadienyl)indium", "formula": "C5H5In", "spin": "singlet", "spins_tried": ["singlet", "triplet"], "starts_relaxed": {"by the learned potential": 30, "by DFT, until clearly higher": 2}, "in_PBE0-D3(BJ)": {"bonds_to_the_centre": [{"ligand": "Cp", "count": 1, "binds": "by 5 of its 5 possible donor atoms", "distances_Å": {"In–C": [2.616, 2.616, 2.617, 2.617, 2.617]}, "sum_of_those_bonds'_orders": 1.14, "ligand's_intrinsic_charge_e": -0.36}], "centre's_charge_e": {"intrinsic": 0.35, "Bader": 0.53}, "dipole_moment_D": 0.94, "highest_filled_level_eV": -6.61, "orbital_gap_eV": 5.97, "zero_point_energy_kJ_per_mol": 217.6, "entropy_at_298_K_J_per_mol_K": 312, "strongest_harmonic_infrared_bands_[cm⁻¹,km/mol]": [[197, 11], [230, 40], [795, 212], [1035, 26], [1476, 10]], "atoms_Å": "In 0.000 0.000 0.000; C -0.103 2.133 -1.512; C -1.088 1.257 -2.020; C -0.431 0.138 -2.577; C 0.960 0.321 -2.413; C 1.163 1.555 -1.754; H -0.285 3.090 -1.045; H -2.154 1.428 -2.011; H -0.907 -0.698 -3.068; H 1.733 -0.349 -2.756; H 2.118 1.992 -1.506"}}, {"species": "In", "name": "indium atom", "formula": "In", "spin": "doublet", "⟨S²⟩_in_ωB97M-V": 0.753, "spins_tried": ["doublet", "quartet"], "in_PBE0-D3(BJ)": {"centre's_intrinsic_spin_population": 1.0, "dipole_moment_D": 0.0, "highest_filled_level_eV": -3.6, "orbital_gap_eV": 1.68, "zero_point_energy_kJ_per_mol": 0.0, "entropy_at_298_K_J_per_mol_K": 174, "atoms_Å": "In 0.000 0.000 0.000"}}, {"species": "Cp", "name": "cyclopentadienyl radical", "formula": "C5H5", "smiles": "[CH]1C=CC=C1", "spin": "doublet", "⟨S²⟩_in_ωB97M-V": 0.767}], "run_times": ["search over shapes, conformers and spins, with the learned potential OrbMol-v2, 2 runs (10 to 11 atoms): 20 to 36 s each on 4 vCPUs (AMD EPYC).", "PBE0-D3(BJ) relaxations and vibrations, in the DFT code, 3 runs (1 to 11 atoms): 20 to 301 s each on 4 vCPUs (AMD EPYC).", "single points in four functionals, with PBE0's charges and bond orders, in the DFT code, 3 runs (1 to 11 atoms): 30 to 147 s each on 4 vCPUs (AMD EPYC).", "PBE0 single points without and with spin–orbit coupling, in the DFT code, 3 runs (1 to 11 atoms): 10 to 14 s each on 4 vCPUs (AMD EPYC).", "CCSD(T) in a triple-zeta basis, and MP2 in a quadruple-zeta one, in the DFT code (11 atoms): 46 s on 16 vCPUs (AMD EPYC).", "CCSD(T) in a triple-zeta basis, and MP2 in a quadruple-zeta one, in the DFT code (1 atoms): 14 s on 4 vCPUs (AMD EPYC).", "CCSD(T) in a triple-zeta basis, and MP2 in a quadruple-zeta one, in the DFT code (10 atoms): 66 s on 8 vCPUs (AMD EPYC).", "PBE0-D3(BJ) single points of the two unrelaxed fragments, in the DFT code (10 atoms): 13 s on 4 vCPUs (AMD EPYC)."]}